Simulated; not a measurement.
{"formula": "RhPt6Sb", "space_group": "P4/mmm", "property": "Bader charges", "method": {"name": "r²SCAN, with Bader's analysis of the density", "program": "our DFT code", "known_error": "In our tests on over 100 crystals, our DFT code's and VASP's mean charges of an element differed by 0.01 e in the median, and by about 0.3 e at most, in perchlorates, where our DFT code's match a calculation with all the electrons."}, "notes": ["Sites are numbered by element in the order of the structure's list, and are given only where an element's atoms differ by 0.05 e or more.", "A Bader charge is not an oxidation state: in a salt it's usually smaller, and in an alloy it also counts how the atoms share the space.", "Our own script averages the atoms' charges, and gives any maximum of the density on a bond between two like atoms of a non-metal or metalloid to those atoms.", "Electrons between the atoms, as in an electride, count as an atom's unless the density has a maximum there.", "The values leave out spin–orbit coupling.", "The remaining notes are on the crystal's structure and ground state.", "The magnetic orders were compared without spin–orbit coupling, which is strong on Rh, and can change which is lowest.", "r²SCAN can give a metal moments that are too large, or that the real one lacks, and can choose the wrong order."], "caution": "The crystal's structure or ground state is in some doubt; see the notes after the results.", "values": {"mean_charges_e": {"Rh": 0.33, "Pt": -0.23, "Sb": 1.03}, "charges_of_unlike_sites_e": {"Pt1": -0.09, "Pt2": -0.37, "Pt3": -0.22}, "mean_basin_volumes_Å3": {"Rh": 13.7, "Pt": 16.3, "Sb": 14.9}}, "structure": {"cell": {"a": 3.989, "c": 7.951}, "sites": [["Rh", "1a", 0, 0, 0], ["Pt", "1c", 0.5, 0.5, 0], ["Pt", "1d", 0.5, 0.5, 0.5], ["Pt", "4i", 0, 0.5, 0.2425], ["Sb", "1b", 0, 0, 0.5]], "relaxed_in": "r²SCAN", "starting_structure": "a calculated one from the Alexandria database"}, "ground_state": {"method": "r²SCAN", "program": "our DFT code", "energy_above_hull_meV_per_atom": 93, "magnetic_order": "antiferromagnetic", "kind_of_order_is_decided_in_this_method": false}, "notes_on_the_results": {"notes": ["The remaining notes are on the crystal's structure and ground state.", "The magnetic order is undecided, since the lowest states are too close to rank with confidence."]}, "run_times": {"this_property": ["Our DFT code, r²SCAN single point with Bader charges (16 atoms, 324 k-points, spin-polarised): 35 s on 16 vCPUs (Intel Xeon)."]}}